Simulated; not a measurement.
{"formula": "NH4SbCl6", "space_group": "C2/c", "property": "Mössbauer parameters", "of": {"nucleus": "121Sb"}, "method": {"name": "r²SCAN+rVV10", "program": "dft", "known_error": "In our tests its isomer shifts missed 16 measured ones by 0.5 mm/s on average, and its quadrupole couplings missed 83 measured ones of various elements, three of them Sb's, by 10% in the median."}, "notes": ["The parameters are for atoms at rest. Velocities are for the γ ray of 37.13 keV. The coupling is eQVzz, for the ground level's tabulated quadrupole moment Q of −543 mb (Stone, IAEA, INDC(NDS)-0833, 2021).", "The isomer shift is against InSb, from the density at the nucleus by a straight line that is fitted to the measured shifts of 16 sites. In our tests that line put InSb itself at +0.47 mm/s, and not at zero. How well it ranks similar crystals hasn't been tested.", "Spin–orbit coupling is left out, which can move the gradients at and beside Sb. In our tests it moved some heavy elements' by next to nothing, and Bi's in Bi₂Se₃ by over half.", "The remaining notes are on the crystal's structure and ground state.", "In a crystal of molecules, the gap in r²SCAN+rVV10 was typically 35 to 45% narrower than by G₀W₀ in our tests."], "values": {"sites": {"Sb": {"isomer_shift_mm_per_s": 4.66, "quadrupole_coupling_mm_per_s": 0.72, "Vzz_1e21_V_per_m2": -1.65, "asymmetry": 0.18, "Vzz_axis": "towards a neighbouring Cl"}}}, "structure": {"cell": {"a": 11.952, "b": 6.213, "c": 11.878, "beta": 99.92}, "sites": [["N", "4e", 0, 0.0964, 0.25], ["H", "8f", 0.0261, 0.0007, 0.3198], ["H", "8f", 0.0663, 0.1911, 0.2347], ["Sb", "4c", 0.25, 0.25, 0], ["Cl", "8f", 0.0785, 0.3907, 0.8902], ["Cl", "8f", 0.1475, 0.0651, 0.5345], ["Cl", "8f", 0.2052, 0.4135, 0.1695]], "relaxed_in": "r²SCAN+rVV10", "starting_structure": "a measured one from the Crystallography Open Database"}, "ground_state": {"method": "r²SCAN+rVV10", "program": "dft", "energy_above_hull_meV_per_atom": 0, "magnetic_order": "none"}, "notes_on_the_results": {"notes": ["By Löwdin's projections, Sb's valence shell holds 1.27 s and 2.18 p electrons, of which the p orbital along the axis of Vzz holds 0.73 electrons, and the two across it 0.72 each on average. These counts move charge from anions to cations, so they compare only between sites with like neighbours, and to about 0.03 electron. In our tests an imbalance of under 0.2 electron followed the gradient poorly. In a few test crystals an s electron was worth about −19 mm/s of shift, and a p electron +1."]}, "run_times": {"this_property": ["r²SCAN+rVV10 single point with electric field gradients (24 atoms, 100 k-points): 13 s on 16 vCPUs (AMD EPYC).", "r²SCAN+rVV10 single point (24 atoms, 100 k-points): 18 s on 16 vCPUs (AMD EPYC).", "Together these used 8.3 vCPU-minutes."]}}